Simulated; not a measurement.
{"formula": "HfNiAuAl", "space_group": "P-3m1", "property": "electric field gradients and quadrupole couplings", "method": {"name": "r²SCAN", "program": "our DFT code", "known_error": "These runs use's own PAW data, which differ from the ground state's."}, "notes": ["The gradients are for atoms at rest. Vzz is the tensor's principal value of largest size. A coupling is the size of eQVzz/h, for the isotope's tabulated quadrupole moment Q (Stone, IAEA, INDC(NDS)-0833, 2021). A site's number counts its element's sites in the structure's order.", "Spin–orbit coupling is left out, which can move the gradients at and beside Hf and Au. In our tests it moved some heavy elements' by next to nothing, and Bi's in Bi₂Se₃ by over half.", "At Hf, Ni, Al1 and Al2, a coarser mesh of k-points may change the gradient by up to a quarter, or by 0.04 × 10²¹ V/m² where it is small."], "values": {"sites": {"Hf": {"Vzz_1e21_V_per_m2": -12.7, "asymmetry": 0.0, "isotope": "177Hf", "quadrupole_coupling_size_MHz": 1039, "highest_NQR_line_MHz": 223}, "Ni": {"Vzz_1e21_V_per_m2": 1.66, "asymmetry": 0.0, "isotope": "61Ni", "quadrupole_coupling_size_MHz": 6.49, "highest_NQR_line_MHz": 3.25}, "Au": {"Vzz_1e21_V_per_m2": -4.47, "asymmetry": 0.0, "Vzz_axis": "along c (towards a neighbouring Ni)", "isotope": "197Au", "quadrupole_coupling_size_MHz": 59.1, "highest_NQR_line_MHz": 29.6}, "Al1": {"Vzz_1e21_V_per_m2": 4.7, "asymmetry": 0.0, "isotope": "27Al", "quadrupole_coupling_size_MHz": 16.7, "highest_NQR_line_MHz": 5.0}, "Al2": {"Vzz_1e21_V_per_m2": 3.41, "asymmetry": 0.0, "isotope": "27Al", "quadrupole_coupling_size_MHz": 12.1, "highest_NQR_line_MHz": 3.62}}}, "structure": {"cell": {"a": 4.239, "c": 8.347}, "sites": [["Hf", "2d", "1/3", "2/3", 0.2259], ["Ni", "2d", "1/3", "2/3", 0.9238], ["Au", "2d", "1/3", "2/3", 0.6015], ["Al", "1a", 0, 0, 0], ["Al", "1b", 0, 0, 0.5]], "relaxed_in": "r²SCAN", "starting_structure": "a calculated one from the Open Quantum Materials Database"}, "ground_state": {"method": "r²SCAN", "program": "our DFT code", "energy_above_hull_meV_per_atom": 34, "magnetic_order": "none"}, "notes_on_the_results": {"notes": ["By Löwdin's projections in our DFT code, Au's d orbitals hold 9.52 electrons, and dxy + dx²−y² − (dxz + dyz)/2 − dz² is −0.01, with z along the axis of Vzz. These counts move charge from anions to cations, so they compare only between sites with like neighbours, and to about 0.03 electron. A positive imbalance makes Vzz more positive, but uneven p orbitals, which aren't counted, often outweigh it.", "The gradient at Au is less sure than the known error says. Those of linear gold(I) were 11 to 38% too small, and those of square-planar gold(III) up to 1.9 mm/s off, most of all where the measured one is near zero.", "The gradient at Ni is less sure than the known error says. In our repeats of gradients over 0.3 × 10²¹ V/m² that passed our other checks, our DFT code's and VASP's sizes differed by over a quarter at 17 of 48 sites of Ni, against 4% of the sites of most other elements."]}, "run_times": {"this_property": ["Our DFT code, r²SCAN single point with electric field gradients (8 atoms, 3,630 k-points): 63 s on 4 vCPUs (Intel Xeon).", "Our DFT code, r²SCAN single point with electric field gradients on a coarser k-mesh as a check (8 atoms, 1,800 k-points): 51 s on 4 vCPUs (Intel Xeon).", "Our DFT code, r²SCAN single point (8 atoms, 882 k-points): 32 s on 4 vCPUs (AMD EPYC).", "Together these used 9.7 vCPU-minutes."]}}